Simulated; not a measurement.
{"formula": "HoMn4Al8", "space_group": "I4/mmm", "property": "magnetic ordering temperature, exchange couplings and magnons", "method": {"name": "r²SCAN linear response, with a classical Monte Carlo", "program": "Our DFT code and UppASD 6.0.2"}, "notes": ["The spins are turned slightly, with all the electrons free to relax, and the energy is mapped on E = −Σ J e·e over pairs of unit vectors, so a positive J favours parallel spins.", "The Curie–Weiss temperature is much rougher than an ordering temperature, and can have the wrong sign where couplings compete.", "A coupling's neighbours are the number of such pairs that an atom of its first site has, on average.", "The remaining notes are on the crystal's structure and ground state.", "Ho is calculated as trivalent, with its 4f electrons held in the core, so their moment and levels are left out. Its PAW file is pslibrary's, regenerated with an added f projector that was set by agreement with VASP.", "A non-collinear magnetic order, of which none was calculated, may be lower.", "r²SCAN can give a metal moments that are too large, or that the real one lacks, and can choose the wrong order."], "caution": "Some of these results are doubtful; see the notes after them.", "values": {"neel_temperature_without_4f_moments_K": 726, "mean_field_temperature_without_4f_moments_K": 977, "curie_weiss_temperature_without_4f_moments_K": -904, "model_keeps_the_order": true, "magnon_bandwidth_meV": 317, "fastest_magnon_speed_km_per_s": 110, "slowest_magnon_speed_km_per_s": 54, "mean_spins_with_what_they_induce_μB": {"Mn": 2.51}, "chief_couplings": [{"pair": "Mn–Mn", "distance_Å": 2.54, "neighbours": 2, "spins": "opposed", "J_meV": -32.6}, {"pair": "Mn–Mn", "distance_Å": 4.44, "neighbours": 4, "spins": "opposed", "J_meV": -22.0}, {"pair": "Mn–Mn", "distance_Å": 5.08, "neighbours": 2, "spins": "parallel", "J_meV": -46.1}, {"pair": "Mn–Mn", "distance_Å": 5.11, "neighbours": 4, "spins": "parallel", "J_meV": 21.4}, {"pair": "Mn–Mn", "distance_Å": 5.11, "neighbours": 4, "spins": "parallel", "J_meV": -4.6}, {"pair": "Mn–Mn", "distance_Å": 6.27, "neighbours": 2, "spins": "parallel", "J_meV": 12.6}, {"pair": "Mn–Mn", "distance_Å": 6.27, "neighbours": 2, "spins": "parallel", "J_meV": 0.3}, {"pair": "Mn–Mn", "distance_Å": 6.75, "neighbours": 8, "spins": "opposed", "J_meV": -4.8}, {"pair": "Mn–Mn", "distance_Å": 6.77, "neighbours": 4, "spins": "opposed", "J_meV": -5.6}, {"pair": "Mn–Mn", "distance_Å": 6.77, "neighbours": 2, "spins": "opposed", "J_meV": 3.2}, {"pair": "Mn–Mn", "distance_Å": 6.77, "neighbours": 2, "spins": "opposed", "J_meV": -0.8}]}, "structure": {"cell": {"a": 8.874, "c": 5.08}, "sites": [["Ho", "2a", 0, 0, 0], ["Mn", "8f", 0.25, 0.25, 0.25], ["Al", "8i", 0.3417, 0, 0], ["Al", "8j", 0.2793, 0.5, 0]], "relaxed_in": "r²SCAN", "starting_structure": "a calculated one from the Materials Project"}, "ground_state": {"method": "r²SCAN", "program": "our DFT code", "energy_above_hull_meV_per_atom": 0, "magnetic_order_without_4f_moments": "antiferromagnetic"}, "notes_on_the_results": {"notes": ["With all its spins parallel, the crystal lies 25 meV per spin above this order in r²SCAN, which is far less than in the model. So its spins don't follow the model, and none of these values can be relied on.", "In this calculation it is a metal. The 4f spins of Ho are left out, since those electrons are held in the core. So these results are for the other spins alone. In the real crystal the 4f spins couple to those, which can change the order, its temperature and its magnons, most where the other spins' own couplings are weak.", "All of one atom's couplings add up to: Mn +252 meV. In such a sum each counts as positive where it favours this order. The model fades them out between 12 and 24 Å, and each sum is of the faded ones, though the chief couplings are given whole. Couplings that aren't listed change these sums markedly. In the model, parallel spins lie 243 meV per spin above this order, with the structure held.", "In the model this order is stable against every small turn, so no spiral, canting or other order lies lower.", "Couplings that oppose this order cancel 41% of those that favour it. The Monte Carlo's figure is sensitive to errors in that share.", "The magnons are from linear spin-wave theory without anisotropy. The higher magnons would be broadened by the electrons' spin flips.", "The response is on a k-mesh of 250 points, with a smearing of 0.1 eV.", "A metal's distant couplings converge slowly. In our test on 142 metals of up to 16 atoms, by the force theorem, a k-mesh 1.5 times as fine, with the couplings faded out by 36 Å, changed the mean-field temperature by a median 1%. It changed those stiffnesses and magnon speeds that we would give as values by a median 3%, and one in ten by over 14%, and it reversed the order's stability against small turns in 9 of the metals.", "The remaining notes are on the crystal's structure and ground state.", "Against the structure on which the magnetic orders were first compared, the lowest one's relaxation strains the crystal by up to 2.3% and shifts atoms by up to 0.04 Å."]}, "run_times": {"this_property": ["Our DFT code, r²SCAN single point (26 atoms, 54 k-points, spin-polarised, light settings): 29 s on 4 vCPUs (AMD EPYC).", "Our DFT code, r²SCAN single point with exchange couplings (26 atoms, 250 k-points, spin-polarised): 7.9 min on 16 vCPUs (Intel Xeon).", "UppASD, classical Heisenberg Monte Carlo temperature scan with the model's ground state and spin waves (8 spins and 4,712 couplings per cell, supercells of some thousands of spins): 4.5 min on 4 vCPUs (AMD EPYC).", "Together these used 2.4 vCPU-hours."]}}